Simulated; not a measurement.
{"formula": "Ca3Rh4Al12", "space_group": "P6_3/mmc", "property": "electric field gradients and quadrupole couplings", "method": {"name": "r²SCAN", "program": "dft", "known_error": "In our tests on 74 crystals, 83 quadrupole couplings of various elements lay typically 10% from the measured ones, and within 25% four times in five, though small ones can be far off."}, "notes": ["The gradients are for atoms at rest. Vzz is the tensor's principal value of largest size. A coupling is the size of eQVzz/h, for the isotope's tabulated quadrupole moment Q (Stone, IAEA, INDC(NDS)-0833, 2021). A site's number counts its element's sites in the structure's order."], "caution": "Some of these results are doubtful; see the notes after them.", "structure": {"cell": {"a": 8.819, "c": 9.505}, "sites": [["Ca", "6h", 0.1938, 0.3876, 0.25], ["Rh", "2a", 0, 0, 0], ["Rh", "6g", 0.5, 0, 0], ["Al", "2b", 0, 0, 0.25], ["Al", "4f", "1/3", "2/3", -0.0023], ["Al", "6h", 0.5612, 0.1224, 0.25], ["Al", "12k", 0.1619, 0.3238, 0.5793]], "relaxed_in": "r²SCAN", "starting_structure": "a measured one from the Crystallography Open Database"}, "values": {"sites": {"Ca": {"Vzz_1e21_V_per_m2": 3.08, "asymmetry": 0.32, "isotope": "43Ca", "quadrupole_coupling_size_MHz": 3.04, "highest_NQR_line_MHz": 0.645}, "Rh1": {"Vzz_1e21_V_per_m2": 2.79, "asymmetry": 0.0}, "Rh2": {"Vzz_1e21_V_per_m2": -1.57, "asymmetry": 0.94}, "Al1": {"Vzz_1e21_V_per_m2": -5.27, "asymmetry": 0.0, "Vzz_axis": "along c (towards a neighbouring Rh)", "isotope": "27Al", "quadrupole_coupling_size_MHz": 18.7, "highest_NQR_line_MHz": 5.6}, "Al2": {"Vzz_1e21_V_per_m2": 3.31, "asymmetry": 0.0, "Vzz_axis": "along c", "isotope": "27Al", "quadrupole_coupling_size_MHz": 11.7, "highest_NQR_line_MHz": 3.52}, "Al3": {"Vzz_1e21_V_per_m2": -2.3, "asymmetry": 0.78, "Vzz_axis": "along c", "isotope": "27Al", "quadrupole_coupling_size_MHz": 8.15, "highest_NQR_line_MHz": 2.23}, "Al4": {"Vzz_1e21_V_per_m2": 1.87, "asymmetry": 0.16, "Vzz_axis": "along c", "isotope": "27Al", "quadrupole_coupling_size_MHz": 6.62, "highest_NQR_line_MHz": 1.98}}}, "ground_state": {"method": "r²SCAN", "program": "dft", "energy_above_hull_meV_per_atom": 0, "magnetic_order": "none"}, "notes_on_the_results": {"notes": ["By Löwdin's projections, Al1's p orbital along the axis of Vzz holds 0.84 electrons, and the two across it 0.65 each on average; Al2's p orbital along the axis of Vzz holds 0.68 electrons, and the two across it 0.76 each on average; Al3's p orbital along the axis of Vzz holds 0.80 electrons, and the two across it 0.73 each on average. These counts move charge from anions to cations, so they compare only between sites with like neighbours, and to about 0.03 electron. In our tests an imbalance of under 0.2 electron followed the gradient poorly.", "At Ca, Rh1 and Rh2, a coarser mesh of k-points may change the gradient by up to a quarter, or by 0.04 × 10²¹ V/m² where it is small.", "Where the asymmetry is near 1, Vzz's sign and axis say little."]}, "run_times": {"this_property": ["r²SCAN single point with electric field gradients, 2 runs (38 atoms): 11 s (5×5×5 k-mesh) and 18 s (6×6×6 k-mesh) on 16 vCPUs (AMD EPYC).", "r²SCAN single point (38 atoms, 6×6×6 k-mesh): 25 s on 16 vCPUs (AMD EPYC).", "Together these used 14 vCPU-minutes."]}}